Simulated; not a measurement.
{"formula": "Nb5W4Fe", "space_group": "P4/mmm", "property": "altermagnetism and spin splitting", "method": {"name": "r²SCAN", "program": "dft", "known_error": "Its classing of a given order agreed with a second analysis for all 137 antiferromagnets in our tests, so it is as sure as the calculated order and structure."}, "notes": ["The values leave out spin–orbit coupling.", "The remaining notes are on the crystal's structure and ground state.", "r²SCAN puts the magnetic metals Cr, Fe and Co too low in energy beside many of their compounds, so one that has been made can seem unstable, most of all where that element is among its competing phases.", "r²SCAN can give a metal moments that are too large, or that the real one lacks, and can choose the wrong order."], "structure": {"cell": {"a": 3.213, "c": 15.934}, "sites": [["Nb", "1a", 0, 0, 0], ["Nb", "2g", 0, 0, 0.2038], ["Nb", "2g", 0, 0, 0.4052], ["W", "2h", 0.5, 0.5, 0.1014], ["W", "2h", 0.5, 0.5, 0.3052], ["Fe", "1d", 0.5, 0.5, 0.5]], "relaxed_in": "r²SCAN", "starting_structure": "a guess, made by putting other elements into a known structure and scaling its cell"}, "values": {"is_altermagnet": false, "largest_spin_moment_within_a_sphere_μB": 2.1}, "ground_state": {"method": "r²SCAN", "program": "dft", "energy_above_hull_meV_per_atom": 47, "magnetic_order": "antiferromagnetic"}, "notes_on_the_results": {"notes": ["In the calculated order, spins are parallel out to 14.37 Å, and opposed in all of the Fe–Fe pairs at 15.93 Å and in none at 16.07 Å. The real crystal's pattern can be another.", "It isn't an altermagnet, since a translation takes one spin's atoms to the other's, which makes the two spins' bands the same at every k-point. None of the orders that were searched is one."]}}